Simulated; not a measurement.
{"material": "amorphous La₄₀Al₃₈Ge₂₂ oxide", "nominal_atomic_percent": {"Al": 14.56, "Ge": 8.43, "La": 15.33, "O": 61.69}, "how_its_cells_were_made": "The learned potential PET-MAD-S 1.6 cooled 6 melts of about 100 atoms (starting temperature 3500 to 4400 K) at 77 to 96 K/ps, with its pressure corrected to DFT's, to 45% of their starting temperature, and then to 300 K in a few ps. VASP, in r²SCAN+rVV10 without spin, then relaxed each glass's atoms and volume at 0 K. Springs kept the hot anions from pairing. So fast a quench leaves more disorder than a real glass has, and the composition may really crystallise or unmix.", "cell": "Number 2 of 6. One cell's values scatter about the glass's.", "atoms_in_the_cell": {"Al": 14, "Ge": 9, "La": 16, "O": 63}, "structure": {"method": "A learned potential's quench, last relaxed in r²SCAN+rVV10 by our DFT code.", "cubic_cell_side_angstrom": 11.153, "positions_angstrom": {"Al": [[7.01, 0.31, 9.55], [7.26, 4.29, 9.1], [3.87, 7.67, 0.85], [4.02, 4.89, 5.1], [8.65, 9.15, 10.56], [7.1, 7.58, 8.59], [2.34, 4.89, 10.73], [8.47, 7.43, 1.54], [9.83, 3.6, 8.83], [8.44, 1.96, 6.94], [9.02, 0.06, 1.16], [2.7, 6.4, 3.19], [6.54, 6.48, 11.14], [4.68, 2.44, 9.75]], "Ge": [[7.01, 2.2, 0.94], [0.36, 0.36, 2.32], [0.61, 4.51, 3.86], [2.43, 0.41, 7.84], [1.18, 7.01, 5.76], [0.49, 6.11, 8.73], [4.44, 10.74, 0.41], [11.02, 0.65, 5.72], [4.98, 7.66, 5.99]], "La": [[4.49, 5.48, 8.6], [9.98, 4.74, 0.95], [8.44, 2.26, 3.73], [7.72, 10.06, 6.53], [1.47, 3.53, 7.0], [6.47, 9.59, 2.78], [1.52, 1.85, 10.83], [9.84, 8.89, 3.93], [0.71, 8.19, 0.64], [8.73, 5.72, 6.12], [6.35, 5.39, 3.09], [2.82, 10.04, 4.1], [3.75, 2.44, 2.98], [5.03, 1.89, 6.38], [4.46, 9.35, 8.75], [10.42, 10.98, 8.99]], "O": [[3.33, 10.47, 6.88], [3.54, 4.32, 6.72], [1.05, 4.0, 0.29], [7.39, 5.9, 8.14], [1.74, 1.4, 2.01], [10.64, 4.9, 7.9], [7.27, 1.49, 5.77], [9.8, 0.4, 2.82], [10.78, 0.49, 0.56], [1.16, 1.15, 6.85], [9.95, 2.06, 5.88], [10.19, 10.49, 6.47], [9.0, 7.89, 5.8], [3.8, 7.52, 7.29], [0.77, 0.36, 4.29], [3.6, 3.7, 10.4], [7.92, 10.26, 4.29], [8.8, 4.17, 10.07], [10.46, 3.65, 3.18], [0.86, 7.28, 7.48], [3.27, 1.92, 8.32], [3.92, 5.16, 3.23], [7.77, 5.74, 1.28], [4.39, 10.84, 2.14], [6.43, 1.89, 10.43], [1.98, 5.14, 8.94], [3.89, 1.09, 10.83], [8.42, 3.5, 7.7], [2.91, 6.5, 11.12], [11.1, 6.42, 10.31], [2.98, 7.89, 2.37], [4.89, 8.84, 4.71], [10.41, 9.13, 10.29], [3.87, 0.91, 4.58], [6.27, 8.25, 7.1], [1.89, 3.56, 4.6], [10.18, 7.15, 1.84], [8.34, 0.79, 8.23], [8.63, 2.76, 1.27], [5.93, 3.05, 2.0], [5.42, 6.06, 5.45], [6.17, 4.98, 10.34], [5.02, 3.45, 4.7], [8.07, 9.04, 8.82], [11.02, 2.35, 9.01], [5.92, 10.34, 10.71], [3.51, 9.23, 11.13], [8.7, 9.39, 1.35], [5.85, 0.01, 8.2], [5.67, 7.44, 9.64], [5.71, 3.32, 8.46], [7.95, 7.58, 10.92], [2.7, 6.41, 5.03], [5.49, 7.22, 1.24], [7.35, 0.63, 1.76], [1.71, 10.89, 9.26], [0.13, 5.57, 5.32], [7.7, 7.64, 3.12], [0.86, 9.82, 2.34], [0.95, 8.46, 4.89], [1.19, 5.69, 2.71], [7.97, 4.43, 4.41], [8.46, 11.0, 10.56]]}}, "density": {"method": "The volume that VASP's r²SCAN+rVV10 gave after the learned potential's quench.", "known_error": "It was 4% from the measured density (root mean square) in 45 oxide glasses and dense films.", "g_per_cm3": 5.1}, "thermal_conductivity": {"method": "Calculated by the harmonic theory of Allen and Feldman, in r²SCAN+rVV10 without spin, by our plane-wave PAW DFT code. That relaxed the cell's atoms again at its volume, to 0.003 eV/Å, and found its force constants by perturbation theory, at 500 eV and Γ. They were interpolated to 4×4×4 wavevectors, with the long-ranged forces of the Born charges. A mode's diffusivity sums its couplings to the others by the heat flux, and we gave that sum's delta function a Gaussian's standard deviation of 1.1 meV, which is four spacings of the lower half of the modes. The modes have Bose–Einstein statistics, and the structure is frozen at every temperature. Anharmonicity, the long free paths of sound waves, any electrons' heat and a film's interfaces are left out.", "known_error": "It usually reads low, and it failed its check on films. For about 55 bulk oxide glasses at room temperature, it gave a median 0.8 of the measured value, and 0.65 to 1.1 for eight in ten. About a quarter of those were measured as diffusivities, which we multiplied by our own heat capacities. For 19 oxide and nitride films the median was 0.8 too, but that range was 0.5 to 1.6, and it predicted the changes between one laboratory's films no better than assuming none. In–Zn and In–Ga–Zn oxides read 0.45 to 0.75, and no oxide of Hf or Zr could be checked. Other temperatures are nearly unchecked, and the cold values can be much lower still, as Si₃N₄'s was at 100 K.", "at_300_k_w_per_m_k": 0.707, "along_x_y_and_z_at_300_k_w_per_m_k": [0.7, 0.681, 0.739], "by_temperature_w_per_m_k": {"100 K": 0.363, "150 K": 0.497, "200 K": 0.592, "250 K": 0.659, "300 K": 0.707, "400 K": 0.766, "500 K": 0.799, "600 K": 0.819}}, "dielectric_response": {"method": "Perturbation theory in r²SCAN+rVV10 by our DFT code, on a shifted 2×2×2 mesh, with the ions' part from the harmonic modes at Γ. One soft mode can dominate that part in a cell.", "known_error": "These weren't themselves checked against measurements. In 356 oxide cells both constants were a median 2% above those of a method in VASP, whose static constant erred by about 25% against measured oxides. That one was 1.6 to 1.8 times too high for five of nine films with much La or Zr, and only 0.4 to 0.6 of the four highest measured constants, those of Nb₂O₅, SrTa₂O₆, LaLuO₃ and a bismuth borate.", "electronic_dielectric_constant": 3.54, "static_dielectric_constant": 14.4, "mean_born_charges_e": {"Al": 2.81, "Ge": 3.24, "La": 4.04, "O": -2.11}}, "run_times": ["r²SCAN+rVV10 relaxation, perturbation theory with a field and Allen–Feldman sums in our DFT code (102 atoms): 604 s on 16 vCPUs (AMD EPYC)."]}